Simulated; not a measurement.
{"formula": "C16H9N3O2S2", "space_group": "P2_1", "property": "band gap", "method": {"name": "HSE06, without phonons or spin–orbit coupling, but for the values that name the coupling", "program": "dft", "known_error": ""}, "notes": ["Coordinates of k are in the reciprocal axes of the conventional cell."], "values": {"band_gap_eV": 2.16, "gap_type": "indirect", "valence_top_at": "zone-boundary point k = (0.5, 0, 0)", "conduction_bottom_at": "zone-boundary point k = (0, 0, 0.5)", "least_direct_gap_eV": 2.21, "least_direct_gap_at": "zone-boundary point k = (0.5, 0, 0)", "band_gap_with_spin_orbit_eV": 2.16}, "structure": {"cell": {"a": 9.543, "b": 7.087, "c": 11.15, "beta": 109.93}, "sites": [["C", "2a", 0.0154, 0, 0.335], ["C", "2a", 0.0226, 0.0559, 0.4558], ["C", "2a", 0.0727, 0.531, 0.154], ["C", "2a", 0.0876, 0.5645, 0.4813], ["C", "2a", 0.1254, 0.544, 0.289], ["C", "2a", 0.1546, 0.0057, 0.3173], ["C", "2a", 0.1679, 0.5023, 0.0867], ["C", "2a", 0.2476, 0.581, 0.5455], ["C", "2a", 0.2673, 0.0659, 0.4245], ["C", "2a", 0.2654, 0.7281, 0.7604], ["C", "2a", 0.2823, 0.5333, 0.353], ["C", "2a", 0.315, 0.6172, 0.6814], ["C", "2a", 0.3215, 0.4903, 0.1519], ["C", "2a", 0.3644, 0.7298, 0.8873], ["C", "2a", 0.3782, 0.5044, 0.2829], ["C", "2a", 0.4892, 0.6219, 0.904], ["H", "2a", 0.0855, 0.4498, 0.7364], ["H", "2a", 0.1232, 0.4934, -0.0164], ["H", "2a", 0.1717, 0.9673, 0.2294], ["H", "2a", 0.1628, 0.8082, 0.7269], ["H", "2a", 0.3443, 0.8065, 0.9637], ["H", "2a", 0.3843, 0.0839, 0.4374], ["H", "2a", 0.3954, 0.4706, 0.098], ["H", "2a", 0.4153, 0.1041, 0.0103], ["H", "2a", 0.497, 0.4943, 0.3338], ["O", "2a", 0.1367, 0.9502, 1.0142], ["O", "2a", 0.1601, 0.1589, 0.88], ["N", "2a", 0.0323, 0.5509, 0.3558], ["N", "2a", 0.0854, 0.0483, 0.9177], ["N", "2a", 0.3392, 0.5565, 0.4811], ["S", "2a", 0.2048, 0.1104, 0.5476], ["S", "2a", 0.4868, 0.5193, 0.7651]], "relaxed_in": "r²SCAN+rVV10", "starting_structure": "a measured one from the Crystallography Open Database"}, "ground_state": {"method": "r²SCAN+rVV10", "program": "dft", "energy_above_hull_meV_per_atom": 367, "band_gap_eV": 1.55, "magnetic_order": "none"}, "notes_on_the_results": {"notes": ["Spin–orbit coupling doesn't change the gap in r²SCAN on this structure, and so is taken not to change HSE06's.", "The remaining notes are on the crystal's structure and ground state.", "Its volume ends 7% smaller than in the measured structure from which it began. The calculation leaves out thermal and zero-point expansion."]}, "run_times": {"this_property": ["HSE06 single point with band energies (64 atoms, 18 k-points, bands at 6 k-points): 42 s on 32 vCPUs (Intel Xeon).", "r²SCAN single point, 2 runs (64 atoms): 10 s (18 k-points) and 43 s (60 k-points) on 16 vCPUs (Intel Xeon).", "r²SCAN single point with band energies, 3 runs (64 atoms, 18 k-points): from 32 s (bands at 22 k-points) to 42 s (bands at 60 k-points) on 16 vCPUs (Intel Xeon), summing to 1.8 min.", "r²SCAN+SOC single point with band energies (64 atoms, 18 k-points, with a search for the band edges over many further k-points): 3.5 min on 16 vCPUs (Intel Xeon).", "Together these used 2.0 vCPU-hours.", "Of these, the runs added for a study of the band edges with spin–orbit coupling (methods run: r²SCAN, r²SCAN+SOC) used 99 vCPU-minutes.", "A calculation may also rest on runs that weren't added for it."]}}